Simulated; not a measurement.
{"formula": "ZnZrTe2", "space_group": "Amm2", "property": "optical response and colour of a metal", "method": {"name": "r²SCAN", "program": "dft", "known_error": "In our tests on 21 metals, its reflectance near 633 nm missed the measured one by 4 percentage points in the median, but by 19 to 28 in copper, TiN and AuAl₂, and in an earlier test by 38 in VN."}, "notes": ["The spectrum is that of independent particles, without local fields or spin–orbit coupling. The free electrons' damping isn't calculated, but taken as 0.1 eV. The transitions between bands are smeared by 0.1 eV, and their lifetimes, which would smooth peaks and dips, are left out.", "A reflectance is a flat surface's at normal incidence, and the colour is that of its mirror reflection in daylight. They and ε are means over polarisations. The film is free-standing and has that mean ε, and the sunlight is AM1.5G. The sphere is far smaller than the wavelength, and a value for a range is a mean over photon energy. The dip is the lowest clear local minimum from 390 to 750 nm, and its place is only rough.", "The lowest plasmon is taken as the first energy at which ε₁ rises through zero with an ε₂ under 2, or under 5 if that zero is sharp. The strongest peak of energy loss can lie far higher. Over 8 eV ε₁ often grazes zero, so the plasmon can be many eV wide, and another zero could have counted. Its energy hasn't been tested against measurement."], "structure": {"cell": {"a": 4.052, "b": 3.974, "c": 11.906}, "sites": [["Zn", "2a", 0, 0, 0], ["Zr", "2b", 0.5, 0, 0.1709], ["Te", "2a", 0, 0, 0.7656], ["Te", "2b", 0.5, 0, 0.4875]], "relaxed_in": "r²SCAN", "starting_structure": "a calculated one from the Alexandria database"}, "values": {"unscreened_plasma_energy_of_free_electrons_eV": 1.51, "least_unscreened_plasma_energy_over_polarisations_eV": 1.28, "polarisation_of_plasmon_and_onset": "along b", "lowest_plasmon_eV": 16.78, "interband_onset_eV": null, "reflectance_percent": {"450 nm": 42, "550 nm": 40, "633 nm": 42, "650 nm": 42}, "permittivity_at_633_nm": {"ε1": 8.5, "ε2": 12}, "dip_in_reflectance": {"wavelength_nm": 570, "reflectance_percent": 39}, "interband_ε2": {"0.5 eV": 31, "0.75 eV": 28, "1 eV": 27, "1.25 eV": 10, "1.5 eV": 15, "2 eV": 12, "3 eV": 13, "5 eV": 10}, "colour_CIELAB": {"L*": 70, "a*": 2, "b*": -1, "C*": 2}, "sunlight_absorbed_by_an_opaque_piece_percent": 55, "daylight_through_a_10_nm_film_percent": 35, "width_of_hyperbolic_range_eV": 0.0, "absorption_of_a_small_sphere_in_water_um2_per_um3": {"400 to 700 nm": 11, "700 to 1350 nm": 4.6}, "mean_interband_ε2_from_800_to_2500_nm": 21}, "ground_state": {"method": "r²SCAN", "program": "dft", "energy_above_hull_meV_per_atom": 102, "magnetic_order": "none"}, "notes_on_the_results": {"notes": ["The free electrons' plasma energy is 1.51 eV (1.3 along a, 1.8 along b and 1.4 along c). The plasmon is given for light polarised along b, where the crystal conducts best. That polarisation's ε₁ first rises through zero at 0.18 eV, but with an ε₂ of 80 that is too damped to count as a plasmon. The lowest zero that is sharp, or has little loss, is the plasmon at 16.78 eV.", "Up to 8 eV, the mean ε₂ of the transitions between bands has local peaks of 17 at 1.6 eV and 17 at 4.0 eV. For light polarised along b, the ε₂ of the transitions between bands is already over 1 at 0.3 eV, the lowest energy that is looked at, so no onset is given. A clear window, in which it stays under 1 just above the plasmon, is looked for only where the plasmon lies under 5 eV.", "At 633 nm, depending on the polarisation, it reflects 43% along a, 43% along b and 41% along c, a contrast of 2 points.", "Between 0.5 and 5 eV, a small sphere of it in water absorbs with its most prominent peak at 1.26 eV, where its cross-section for each volume is 6.2 μm² per μm³ and ε is −0.25 + 15i for the polarisation that absorbs most. By 5 eV that cross-section has risen further, to 53. The sphere's plasmon needs ε₁ near −3.5 and a small ε₂.", "From 4.00 eV to 4.57 eV, ε₁ is negative for one polarisation and positive for another, and that is the widest of several such stretches. But to count as hyperbolic it has to be larger in size than ε₂ in both, and no such range is 0.05 eV wide. Within that stretch it comes nearest at 4.24 eV, where ε is 4.0 + 17i along a, −0.46 + 14i along b and −4.3 + 19i along c."]}, "run_times": {"this_property": ["r²SCAN single point with independent-particle optics (4 atoms, 648 k-points, 324-point k-mesh for the optics, 62 bands, k·p interpolation between the k-points): 25 s on 4 vCPUs (AMD EPYC)."]}}